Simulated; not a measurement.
{"formula": "CaSnWO6", "space_group": "P-31c", "property": "refractive index and optical absorption", "method": {"name": "r²SCAN by independent particles, moved to HSE06's gap, without excitons, local fields, phonons or spin–orbit coupling", "program": "dft", "known_error": "In our tests on 54 crystals with direct gaps over 1.2 eV, it missed the refractive index measured below the gap by 3% on average, while Abbe numbers were about a quarter too high, and absorption near the edge was often only half the measured."}, "notes": ["If p, d or f levels of W form a band edge, spin–orbit coupling mixes them, which can brighten a weak or forbidden transition, though not one that parity forbids, and can shrink the spread between polarisations.", "The onsets share the error of HSE06's gap. In our tests on 35 oxides of early transition metals to which it gave over 4 eV, HSE06's gap was always wider than the measured one, mostly an edge of absorption, by 1.0 eV on average.", "The remaining notes are on the crystal's structure and ground state.", "In a wide-gap oxide of Ti, V, Nb, Ta, Mo or W, the gap in r²SCAN is typically 0 to 15% below the measured edge of absorption, by our tests."], "structure": {"cell": {"a": 5.296, "c": 9.887}, "sites": [["Ca", "2b", 0, 0, 0], ["Sn", "2c", "1/3", "2/3", 0.25], ["W", "2d", "2/3", "1/3", 0.25], ["O", "12i", 0.0189, 0.3803, 0.6408]], "relaxed_in": "r²SCAN", "starting_structure": "a calculated one from the Alexandria database"}, "values": {"refractive_index_at_long_wavelengths": 2.03, "electronic_permittivity": 4.13, "refractive_index_at_589_nm": 2.09, "refractive_index_at_589_nm_by_polarisation": {"across c": 2.14, "along c": 2.0}, "birefringence_at_long_wavelengths": 0.13, "birefringence_at_589_nm": 0.144, "abbe_number": 23, "onset_of_direct_absorption_at_1_per_μm_eV": 4.36, "onset_above_band_gap_eV": 0.23, "onset_of_direct_absorption_at_10_per_μm_eV": 4.68, "direct_absorption_at_589_nm_per_μm": 0, "efficiency_of_an_ideal_solar_cell_0.5_μm_thick_by_direct_absorption_percent": 0.0}, "ground_state": {"method": "r²SCAN", "program": "dft", "energy_above_hull_meV_per_atom": 135, "magnetic_order": "none"}, "notes_on_the_results": {"notes": ["Every transition is moved up by 1.02 eV, which makes the least direct gap 4.23 eV, as in HSE06. The band gap in HSE06 is 4.12 eV, and without phonons nothing is absorbed between the two.", "The transition across r²SCAN's least direct gap, at Γ, is forbidden or nearly so: its Kane energy 2|p|²/m is under 0.01 eV. The first transition at that point whose mean Kane energy is 1 eV or more lies 0.38 eV higher.", "Some polarisation reaches 1 per μm at 4.34 eV, and at 4.43 eV all of them do, a spread of 0.09 eV. By axis, it is first reached at 4.34 eV across c and 4.43 eV along c.", "Up to 11 eV, the mean ε₂, smoothed by 0.1 eV, has 5 peaks, of which the lowest in energy and the most prominent are 6.7 at 5.4 eV, 6.9 at 5.9 eV, 2.3 at 7.3 eV and 4.1 at 9.7 eV."]}, "run_times": {"this_property": ["HSE06 single point with band energies (18 atoms, 32 k-points, bands at 1 k-point): 15 s on 16 vCPUs (AMD EPYC).", "r²SCAN single point with independent-particle optics (18 atoms, 75 k-points, 147 bands, k·p interpolation between the k-points): 59 s on 4 vCPUs (AMD EPYC).", "r²SCAN single point with independent-particle optics (18 atoms, 75 k-points, 1 k-point for the optics, 49 empty bands): 15 s on 4 vCPUs (AMD EPYC).", "Together these used 8.9 vCPU-minutes."]}}